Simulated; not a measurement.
{"formula": "MgSO4", "space_group": "Pnma", "property": "band gap", "method": {"name": "HSE06, without phonons or spin–orbit coupling, but for the values that name the coupling", "program": "dft"}, "notes": ["HSE06's band edges were sought on its k-mesh, at points where the ground state's bands lie at or near their edges, and where its own levels pointed to a narrower gap. So a place that symmetry doesn't fix is usually taken from those bands, and is only rough.", "Coordinates of k are in the reciprocal axes of the conventional cell.", "The remaining notes are on the crystal's structure and ground state.", "A crystal with this formula and space group has been made, but this one began from another, predicted structure, and needn't have the same arrangement of atoms."], "structure": {"cell": {"a": 9.795, "b": 5.896, "c": 4.84}, "sites": [["Mg", "4c", 0.2207, 0.25, 0.0626], ["S", "4c", 0.4048, 0.25, 0.6209], ["O", "4c", 0.0511, 0.25, 0.8241], ["O", "4c", 0.3796, 0.25, 0.3237], ["O", "8d", 0.1632, 0.5515, 0.2575]], "relaxed_in": "r²SCAN", "starting_structure": "a calculated one from the Alexandria database"}, "values": {"band_gap_eV": 8.01, "gap_type": "indirect, but nearly direct", "valence_top_at": "near k = (0, 0, 0.35)", "conduction_bottom_at": "Γ", "least_direct_gap_eV": 8.02, "least_direct_gap_at": "Γ", "band_gap_with_spin_orbit_eV": 8.01}, "ground_state": {"method": "r²SCAN", "program": "dft", "energy_above_hull_meV_per_atom": 10, "band_gap_eV": 6.82, "magnetic_order": "none"}, "notes_on_the_results": {"notes": ["Spin–orbit coupling doesn't change the gap in r²SCAN on this structure, and so is taken not to change HSE06's.", "The remaining notes are on the crystal's structure and ground state.", "The crystal lies 10 meV per atom above another structure of this formula, a measured one (COD 2300128) in space group Cmcm."], "on_the_method": {"known_error": "In our tests on 19 crystals other than halides to which it gave over 6 eV, HSE06 missed the measured gap, mostly an edge of absorption, by 0.65 eV on average, and was usually too narrow."}}, "run_times": {"this_property": ["HSE06 single point with band energies (24 atoms, 16 k-points, bands at 6 k-points): 15 s on 16 vCPUs (AMD EPYC).", "r²SCAN+SOC single point with band energies (24 atoms, 36 k-points, with a search for the band edges over many further k-points): 14 s on 16 vCPUs (AMD EPYC).", "Together these used 7.7 vCPU-minutes.", "Of these, the runs added for a study of the band edges with spin–orbit coupling (methods run: r²SCAN+SOC) used 3.7 vCPU-minutes.", "A calculation may also rest on runs that weren't added for it."]}}